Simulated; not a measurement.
{"formula": "CsGaSe3", "space_group": "P2_1/c", "property": "point defect", "of": {"defect": "O on Se's site", "site": ["Se", "4e", 0.5025, 0.6702, 0.6908]}, "method": {"name": "r²SCAN+rVV10 supercell at one k-point, searched from several starting structures in PBEsol, corrected for its size, and set against HSE06's band edges", "program": "VASP 6.6.1, with our DFT code for the band edges and the permittivity, and pydefect 0.10.1 for the correction"}, "notes": ["Charges from +2 to −2 were calculated, in a supercell of 60 atoms whose images lie 11.4 Å apart. There, at one mean-value k-point, away from Γ, VASP relaxed 20 defect structures with PBEsol, and then, with r²SCAN+rVV10, the best at each charge that the defect held. A relaxation stops, often at its first step in the second functional, once it is predicted to gain under 4 meV more in the first or 8 meV in the second, and that gain is counted. One that runs out of steps may have up to 50 meV left. The size correction (after Kumagai and Oba) uses a static permittivity of 6.8 to 10.6 by axis. Of three sites it is on the one that is lowest at a charge of 0, by 0.55 and 0.64 eV in PBEsol. Its other charges were started only there, and on another site its levels may differ.", "An electron that might trap itself beside it wasn't sought. Only the nearest neighbours are listed, so longer bonds may be left out.", "The remaining notes are on the crystal's structure and ground state.", "The gap in r²SCAN+rVV10 is typically 20 to 30% too narrow, by our tests."], "caution": "Some of these results are doubtful; see the notes after them.", "structure": {"cell": {"a": 7.633, "b": 12.934, "c": 6.677, "beta": 105.87}, "sites": [["Cs", "4e", 0.2432, 0.0803, 0.2081], ["Ga", "4e", 0.321, 0.7268, 0.3588], ["Se", "4e", 0.0508, 0.6757, 0.8632], ["Se", "4e", 0.2112, 0.5747, 0.153], ["Se", "4e", 0.5025, 0.6702, 0.6908]], "relaxed_in": "r²SCAN+rVV10", "starting_structure": "a measured one from the Crystallography Open Database"}, "values": {"stable_charges": null, "transition_levels": null, "formation_energy_with_fermi_level_at_valence_band_top_eV": null, "formation_energy_with_fermi_level_in_mid_gap_eV": null}, "ground_state": {"method": "r²SCAN+rVV10", "program": "our DFT code", "energy_above_hull_meV_per_atom": 5, "magnetic_order": "none"}, "notes_on_the_results": {"notes": ["The band edges are HSE06's, by our DFT code, 2.7 eV apart. Aligned by the mean electrostatic potential, HSE06's valence-band top lies 0.34 eV below r²SCAN+rVV10's, and its conduction-band bottom 0.34 eV above r²SCAN+rVV10's, whose gap is 2.05 eV with the supercell's settings. Unless it is said below, a deep level stays put while those edges move, so its depth changes by that edge's shift.", "The defect's levels aren't settled, since at a charge of −2 the whole cell rearranged. Started from the same rearrangement, the perfect supercell gains nothing that matters in PBEsol, so the rearrangement is the defect's own, and reaches too far for this cell.", "The study goes on without counting those runs of the defect, so none of the numbers below is settled. As the Fermi level rises through the gap, the defect's charge goes from +1 to 0, then −1, then −2. (+1/0) lies 0.31 eV above the valence-band top and 2.42 eV below the conduction-band bottom: its hole traps itself on a bonded pair of Se that were 2.40 Å apart. That comes from the closed shell's own orbital, counted from the band edge, which avoids the self-interaction that spreads such a carrier. This level moves with that edge, so HSE06's shift is no part of its depth. This study doesn't try the perfect crystal, which may trap a hole as deeply by itself. (0/−1) lies 1.89 eV above the valence-band top and 0.84 eV below the conduction-band bottom. (−1/−2) lies 2.21 eV above the valence-band top and 0.52 eV below the conduction-band bottom.", "At a charge of 0, it has 2 Ga at 1.85 Å, where Se had 2 Ga at 2.40 Å, and lies 0.8 Å off the site. At a charge of −1, with one unpaired electron and 92% of the atoms' spin on two Se, it has 2 Ga at 1.84 Å, where Se had 2 Ga at 2.40 Å, and lies 1.0 Å off the site, and one Se atom has moved 0.7 Å towards the defect's site. At a charge of −2, it has 2 Ga at 1.81 to 1.86 Å, where Se had 2 Ga at 2.40 Å, and lies 0.9 Å off the site, and one Se atom has moved 1.1 Å off its site. At a charge of +1 the defect has the trapped hole. It is shared by two Se that were already bonded, and hold 41% and 36% of its orbital. Their bond shortens from 2.40 to 2.29 Å. The first Se's bond to Ga, of 2.43 Å, lengthens by 0.09 Å, and its 4 bonds to Cs, of 3.78 to 4.39 Å, lengthen by between 0.06 and 0.23 Å.", "Formation energy, not settled: 0.72 eV with the Fermi level in mid-gap (0.41 eV at the valence-band top and −0.63 eV at the conduction-band bottom), under the conditions of growth that favour the defect most, with chemical potentials, counted from the elements at 0 K, of −2.21 eV for O and 0.00 eV for Se, in equilibrium with elemental Se, solid CsGaSe₂ from Alexandria, solid CsSe₄ from the Materials Project and solid Ga₂O₃ from the Materials Project. Where the energy is below zero, the defect would form until it had moved the Fermi level. These energies put the crystal 5 meV per atom above its competing phases of other formulas, which is within the functional's error, so it is taken as level with them, which narrows the chemical potentials' range or fixes them.", "At a charge of −1 the defect can capture a hole from the valence-band top, which frees 1.89 eV. Its luminescence isn't settled, since its levels aren't, so these numbers are only for information. The atoms then move, by 7.2 amu^½ Å in mass-weighted distance, and give 1.23 eV to phonons, so the emission peaks at 0.67 eV. Of that relaxation, 0.13 eV is the correction for the cell's size, mostly for the ions' polarisation beyond it. The motion and its forces are only those within the cell. By the forces that set off that motion, the phonons' mean energy is 15 meV, and so the Huang–Rhys factor is 84. That makes the band 0.31 eV wide at half its height in the cold, and 0.60 eV at 300 K. The two states' parabolas cross 0.09 eV up, which is the classical barrier to capture without light. Any error in HSE06's gap passes into these energies.", "At a charge of −2 at least one starting structure didn't settle, or rearranged the whole cell, and is left out.", "These further numbers aren't settled. Another state at a charge of −2 isn't counted, since the whole cell rearranged. If it is counted, then by r²SCAN+rVV10's own states, at +2, +1, 0, −1 and −2, without the trapped one, (0/−2) lies 1.03 eV below the conduction-band bottom."], "on_the_method": {"known_error": "This sort of defect wasn't checked systematically, but donors' levels deeper than 0.1 eV were 0.4 eV from measured ones on average, and anion vacancies' 0.6 eV; formation energies were 0.5 eV off for Schottky and Frenkel pairs, nearly all in halides, and a like calculation of neutral oxygen vacancies was 0.8 eV off."}}, "run_times": {"this_property": ["Our DFT code, r²SCAN single point (20 atoms, 20 k-points): 20 s on 4 vCPUs (AMD EPYC).", "Our DFT code, r²SCAN single point (20 atoms, 60 k-points): 9 s on 16 vCPUs (AMD EPYC).", "Our DFT code, r²SCAN single point with band energies, 4 runs (20 atoms): from 15 s (20 k-points, bands at 27 k-points) to 37 s (40 k-points, bands at 4 k-points) on 16 vCPUs, summing to 91 s.", "Our DFT code, HSE06 single point with band energies (20 atoms, 18 k-points, bands at 3 k-points): 3.3 min on 32 vCPUs (Intel Xeon).", "Our DFT code, r²SCAN DFPT Γ-point phonons, permittivity and Born charges with their ground state (20 atoms, 32 k-points, further k-points of its own for the field's response): 3.2 min on 16 vCPUs (Intel Xeon).", "pydefect, finite-size charge corrections, 30 runs: 2 to 4 s each on 4 vCPUs (AMD EPYC), summing to 80 s.", "Its runs, timed or not, include those on the perfect crystal, and any on an element, but not those behind its hull of competing phases."]}}